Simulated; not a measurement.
{"formula": "NaPbVF6", "space_group": "P-31c", "property": "electric field gradients and quadrupole couplings", "method": {"name": "r²SCAN+U (U = 1 eV on V)", "program": "dft", "known_error": "In our tests on 74 crystals, none a known magnet or with a U, 83 quadrupole couplings lay typically 10% from the measured ones, but small ones can be far off, and in four salts with nearly degenerate d orbitals Fe's Mössbauer splittings were mostly 1.6 to 3 times too large."}, "notes": ["The gradients are for atoms at rest. Vzz is the tensor's principal value of largest size. A coupling is the size of eQVzz/h, for the isotope's tabulated quadrupole moment Q (Stone, IAEA, INDC(NDS)-0833, 2021).", "Spin–orbit coupling is left out, which can move the gradients at and beside Pb. In our tests it moved some heavy elements' by next to nothing, and Bi's in Bi₂Se₃ by over half.", "We haven't compared a gradient at Pb with measurement, so the known error doesn't cover it.", "The gradients are those of the magnetic state, whose order, uneven filling of the orbitals or slight distortion can give a site a gradient or an asymmetry that the structure's symmetry forbids. Where it makes a site's atoms differ, the largest is given. An NQR line leaves out the hyperfine field of that order, which would split it.", "The remaining notes are on the crystal's structure and ground state.", "In our tests on five chlorides and bromides, the gap in r²SCAN with a U was up to 1.5 eV too narrow. We have tested no fluoride, whose gap may be several eV too narrow.", "r²SCAN+U can choose the wrong magnetic order, or give one to a crystal that really has none."], "caution": "The crystal's structure or ground state is in some doubt; see the notes after the results.", "values": {"sites": {"Na": {"Vzz_1e21_V_per_m2": 0.6, "asymmetry": 0.0, "Vzz_axis": "along c", "isotope": "23Na", "quadrupole_coupling_size_MHz": 1.52, "highest_NQR_line_MHz": 0.76}, "Pb": {"Vzz_1e21_V_per_m2": -1.88, "asymmetry": 0.0}, "V": {"Vzz_1e21_V_per_m2": 8.72, "asymmetry": 0.0, "isotope": "51V", "quadrupole_coupling_size_MHz": 11.0, "highest_NQR_line_MHz": 2.35}, "F": {"Vzz_1e21_V_per_m2": 6.48, "asymmetry": 0.29}}}, "structure": {"cell": {"a": 5.587, "c": 10.096}, "sites": [["Na", "2c", "1/3", "2/3", 0.25], ["Pb", "2b", 0, 0, 0], ["V", "2d", "2/3", "1/3", 0.25], ["F", "12i", 0.0422, 0.3811, 0.6415]], "relaxed_in": "r²SCAN+U (U = 1 eV on V)", "starting_structure": "a calculated one from the Alexandria database"}, "ground_state": {"method": "r²SCAN+U", "program": "dft", "energy_above_hull_meV_per_atom": 14, "magnetic_order": "ferromagnetic", "kind_of_order_is_decided_in_this_method": false}, "notes_on_the_results": {"notes": ["The remaining notes are on the crystal's structure and ground state.", "Another structure of this formula, one built by analogy with a form of NaSrVF₆, in space group P2_12_12_1, lies 12 meV per atom below the crystal.", "The magnetic order is undecided, since the lowest states are too close to rank with confidence.", "The gap depends on the order: in r²SCAN+U and on the same k-points, another state, with opposed spins and no net moment, has a gap that is 0.13 eV wider.", "The electrons with a U may settle in several states, and this is the lowest that a search found in this cell."]}, "run_times": {"this_property": ["r²SCAN+U single point with electric field gradients (18 atoms, 196 k-points, spin-polarised): 24 s on 16 vCPUs (Intel Xeon)."]}}